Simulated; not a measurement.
{"film": "amorphous Si₃N₄", "gas": "He", "method": "Plane-wave PAW DFT in VASP 6.6.1, at Γ, in fixed periodic cells with one neutral molecule or atom of the gas. The learned potential PET-MAD-S 1.6, with D3, proposed the sites and paths, and chose the optimiser's steps. Any structure here was then relaxed on r²SCAN+rVV10's own forces, with a cutoff of 400 eV and VASP's standard PAW datasets for most non-metals. Those settings also gave the vibrations, and leave multiple bonds such as N₂'s about 1% too long. Energies are single points at those structures, with more accurate datasets and a cutoff of 600 eV, in r²SCAN+rVV10, rev-vdW-DF2, PBE0-D3(BJ) and r²SCAN. The last lacks long-range dispersion, and any of them may prefer another site or path than the first's. Spin is assumed to be absent. Energies have no zero-point or thermal term, unless they say so.", "cells": "The film is modelled by 6 periodic cells, with no surface, which were chosen from 32 for a low energy, a wide gap and few dangling bonds. First learned NEP potentials quenched them from the melt at a median of about 20 K/ps and a chosen density, with springs against gas molecules, and the learned PET-MAD-S 1.6 annealed those. r²SCAN, in an earlier build of our DFT code, then aged each by keeping whichever of over 100 local disturbances lowered it, and r²SCAN+rVV10 relaxed it to zero stress. This case tried 5 of them, with their atoms relaxed again in VASP.", "check_against_measurements": "This case has no verdict of its own. r²SCAN+rVV10's medians, with zero-point energy, were compared with measurements by marks that were set beforehand. For He, Ne, H₂, O₂, Ar and N₂ in plain, melt-quenched amorphous SiO₂ they're 0.07 eV from silica glass's heats of solution on average, and five bind too strongly. That passes the mark of 0.1 eV, but is 64% of their mean size, so it shows little more than that they're small. SiO₂ of ordinary density that was built by bond switching does the same.", "known_errors": "These are in r²SCAN+rVV10, with percentages of the values' mean size. A case's cells scatter by 0.12 eV (33%) on average, as a standard deviation, so a median of five is itself rough. In cells of 22 films, nearly all of light elements, eight k-points, relaxing at the final settings, or single points in a second code (our DFT code) each moved the value by at most 0.006 eV (under 2%) on average, as did eight copies of the cell with one molecule, in the learned potential. A harder search from another seed found a site more than 0.05 eV lower in 1 of 30 cells, by 0.38 eV (57% of that one).", "film_alone": {"atoms_in_a_cell": {"N": 64, "Si": 48}, "density_g_per_cm3": 3.08, "median_gap_at_Γ_eV": {"r²SCAN+rVV10": 3.24, "rev-vdW-DF2": 2.81, "PBE0-D3(BJ)": 4.89, "r²SCAN": 3.26}}, "definitions": "A cell's energy of solution is that of moving one molecule or atom from the vacuum to the lowest site found in that cell, and is negative where it binds. The gas has to stay whole, with no new covalent bond, though it may bind to a metal's ion, and H₂O, NH₃, HF and H₂ to any cation. The potential relaxed it from dozens of starts in each cell, and r²SCAN+rVV10 from the lowest few of those. A real film also has rare sites that cells so small lack, which could hold the first of a gas more tightly. The gas's vibrations are harmonic, with the film held. One whose force constant is negative or under 0.05 eV/Å² is listed as soft, and is raised to that wherever it's used. The film's strain energy is that of its atoms as they stand, with the gas taken away, minus the relaxed film's. Two of the film's atoms count as bonded up to 0.33 Å beyond their covalent radii's sum, but not a metal to a metal, Si or Ge, nor two cations that only share an edge. A bond is listed as broken or made only if their distance also changes by more than 0.5 Å.", "cells_with_a_value": 5, "median_energy_of_solution_eV": {"r²SCAN+rVV10": 0.11, "rev-vdW-DF2": 0.14, "PBE0-D3(BJ)": 0.1, "r²SCAN": 0.17}, "methods_with_dispersion_agree": {"on_the_sign": true, "spread_eV": 0.04, "as_a_percent_of_r²SCAN+rVV10's": 36}, "r²SCAN+rVV10's_median_with_the_gas's_zero-point_energy_eV": 0.15, "by_cell": {"cell 1": {"energy_above_the_free_gas_eV": {"r²SCAN+rVV10": 0.06, "rev-vdW-DF2": 0.08, "PBE0-D3(BJ)": 0.06, "r²SCAN": 0.13}, "r²SCAN+rVV10": {"zero-point_energy_above_the_free_gas's_eV": 0.04, "gas's_wavenumbers_per_cm": [130, 250, 310], "nearest_contacts_Å": "He···N 2.71, He···N 2.75, He···Si 2.78, He···N 2.80, He···N 2.83, He···N 2.84", "gas's_Bader_charge": -0.03, "from_its_centre_to_the_untouched_film's_nearest_atom_Å": 2.7, "film's_largest_move_Å": "N 0.01", "film's_strain_energy_eV": 0.0, "film's_bonds_changed": "none", "film's_atoms_within_4_Å_of_that_centre": "N -1.10 2.20 -1.14; N -1.34 -2.16 -1.03; Si -2.27 1.60 -0.13; N 0.79 2.28 1.42; N 1.89 1.79 -1.11; N 0.07 -2.38 1.54; N 2.48 -1.30 0.51; N 1.11 -0.16 2.74; Si 1.56 -1.64 1.98; Si -0.21 -3.08 -0.01; N -3.05 0.02 -0.45; N -0.10 0.76 -3.07; Si -2.72 -1.70 -0.07; Si 1.49 1.32 -2.73; Si 1.83 1.38 2.52; Si 1.55 3.03 0.05; N -2.60 -1.54 1.64; Si -0.72 2.57 2.30; N -2.16 2.44 1.37; Si -1.42 1.84 -2.83; Si 2.73 -2.41 -0.80; N 1.27 -3.42 -0.81; Si -1.36 -2.39 2.54; Si -0.13 -0.02 3.88; N -1.08 1.38 3.50"}}, "cell 2": {"energy_above_the_free_gas_eV": {"r²SCAN+rVV10": 0.28, "rev-vdW-DF2": 0.32, "PBE0-D3(BJ)": 0.27, "r²SCAN": 0.35}, "r²SCAN+rVV10": {"zero-point_energy_above_the_free_gas's_eV": 0.06, "gas's_wavenumbers_per_cm": [220, 310, 460], "nearest_contacts_Å": "He···N 2.43, He···N 2.58, He···N 2.59, He···Si 2.62, He···N 2.67, He···Si 2.73", "gas's_Bader_charge": -0.04, "from_its_centre_to_the_untouched_film's_nearest_atom_Å": 2.38, "film's_largest_move_Å": "N 0.05", "film's_strain_energy_eV": 0.01, "film's_bonds_changed": "none", "film's_atoms_within_4_Å_of_that_centre": "N -1.98 0.69 1.24; N 1.53 -1.88 -0.89; N 2.25 0.48 -1.19; Si 2.26 1.32 0.25; N -1.39 -1.22 -1.92; Si 0.21 -1.81 -2.02; N 2.10 0.36 1.75; Si -1.79 -0.88 1.93; N -0.06 1.55 -2.32; N -0.24 -0.87 2.66; N 1.12 2.61 0.02; Si 1.34 0.65 -2.58; N -1.93 -2.17 0.77; Si 0.77 0.52 2.86; N 0.12 2.04 2.47; Si 2.98 -1.03 -1.07; Si -2.57 -1.95 -0.85; Si 0.30 3.01 -1.46; Si -3.33 0.75 0.17; Si -1.62 2.06 2.30; N 0.88 -0.87 -3.32; Si 3.09 -1.04 1.90; Si 1.03 3.27 1.63; Si 0.44 -2.39 3.05; N -1.27 3.56 -1.03; N -3.82 -0.83 -0.50; N 2.13 -2.33 2.43; N 0.10 -3.53 -1.87"}}, "cell 3": {"energy_above_the_free_gas_eV": {"r²SCAN+rVV10": 0.11, "rev-vdW-DF2": 0.14, "PBE0-D3(BJ)": 0.1, "r²SCAN": 0.17}, "r²SCAN+rVV10": {"zero-point_energy_above_the_free_gas's_eV": 0.05, "gas's_wavenumbers_per_cm": [110, 290, 340], "nearest_contacts_Å": "He···N 2.63, He···N 2.63, He···N 2.71, He···Si 2.81, He···N 2.88, He···Si 2.89", "gas's_Bader_charge": -0.03, "from_its_centre_to_the_untouched_film's_nearest_atom_Å": 2.61, "film's_largest_move_Å": "N 0.03", "film's_strain_energy_eV": 0.01, "film's_bonds_changed": "none", "film's_atoms_within_4_Å_of_that_centre": "N -0.59 -1.11 -2.31; N -0.72 -0.92 2.36; N 0.90 2.55 0.04; Si 0.61 0.05 -2.74; N 1.57 -2.17 1.08; Si 0.20 0.56 2.83; Si 2.27 1.70 0.74; N 1.96 0.72 -2.07; N -2.22 -2.00 -0.29; Si -0.56 2.81 0.91; N -0.80 1.82 2.29; N -1.87 2.41 -0.22; N 1.85 0.96 2.27; Si 0.26 -2.32 2.05; N -3.03 0.20 0.99; N 3.28 0.48 0.04; Si -3.28 -0.80 -0.44; Si -2.48 -0.70 2.36; N -0.73 1.28 -3.20; Si -1.85 -0.20 -3.00; Si -1.64 2.60 -1.93; Si -3.20 1.89 0.77; N -3.22 0.14 -2.01; Si 3.46 0.03 -1.59; Si -0.06 -2.75 -2.68; Si -1.66 -3.49 -0.36; N 1.54 -2.93 -2.23"}}, "cell 4": {"energy_above_the_free_gas_eV": {"r²SCAN+rVV10": 0.08, "rev-vdW-DF2": 0.1, "PBE0-D3(BJ)": 0.07, "r²SCAN": 0.14}, "r²SCAN+rVV10": {"zero-point_energy_above_the_free_gas's_eV": 0.04, "gas's_wavenumbers_per_cm": [210, 220, 290], "nearest_contacts_Å": "He···N 2.72, He···N 2.76, He···N 2.77, He···N 2.78, He···N 2.85, He···Si 2.92", "gas's_Bader_charge": -0.03, "from_its_centre_to_the_untouched_film's_nearest_atom_Å": 2.7, "film's_largest_move_Å": "N 0.03", "film's_strain_energy_eV": 0.0, "film's_bonds_changed": "none", "film's_atoms_within_4_Å_of_that_centre": "N -2.36 1.01 0.89; N 1.47 1.90 -1.37; N 0.01 -2.39 -1.38; N 1.20 -0.38 2.48; N 2.38 -1.55 0.10; Si 1.63 -1.80 1.61; N -1.89 -0.71 -2.15; Si 1.64 -2.06 -1.38; Si -1.41 2.44 0.99; N -0.06 2.28 2.03; Si 0.06 0.86 3.07; Si -0.70 -3.12 -0.02; N -2.23 -2.30 0.14; N -0.94 3.03 -0.52; Si -0.03 2.57 -1.95; N 1.87 -0.87 -2.56; N 0.31 -2.97 1.40; Si 2.46 0.75 -2.22; Si -0.71 -1.75 -2.84; Si -3.07 -1.55 -1.21; Si -2.18 0.82 -2.81; Si -2.84 0.13 2.40; N 3.11 1.96 0.83; Si 2.27 3.01 -0.26; Si -3.60 1.15 -0.39; N -0.85 1.85 -3.21; N -1.46 0.03 3.51"}}, "cell 5": {"energy_above_the_free_gas_eV": {"r²SCAN+rVV10": 0.18, "rev-vdW-DF2": 0.22, "PBE0-D3(BJ)": 0.16, "r²SCAN": 0.25}, "r²SCAN+rVV10": {"zero-point_energy_above_the_free_gas's_eV": 0.05, "gas's_wavenumbers_per_cm": [140, 290, 380], "nearest_contacts_Å": "He···N 2.49, He···N 2.59, He···N 2.62, He···N 2.76, He···N 2.84, He···Si 2.88", "gas's_Bader_charge": -0.03, "from_its_centre_to_the_untouched_film's_nearest_atom_Å": 2.45, "film's_largest_move_Å": "N 0.04", "film's_strain_energy_eV": 0.01, "film's_bonds_changed": "none", "film's_atoms_within_4_Å_of_that_centre": "N 1.48 -0.23 -1.99; N -0.39 -0.63 2.48; N -2.16 1.45 -0.26; N 1.45 -1.95 1.31; N -0.92 -2.62 0.60; Si -2.84 -0.17 -0.45; Si -1.25 2.45 0.90; Si -1.66 -1.67 1.78; N 0.34 2.44 1.75; N 2.33 1.93 -0.40; Si 1.99 1.93 1.34; Si 2.88 0.42 -1.23; Si 1.53 -0.92 2.64; N -2.93 -0.67 1.24; N -2.42 -1.71 -1.43; N 2.48 0.50 2.27; Si 2.57 -2.35 0.12; Si 0.95 0.78 -3.27; Si 1.45 -1.90 -2.58; Si 0.38 -3.31 1.44; N 3.51 -0.95 -0.34; Si -1.57 -3.21 -0.89; N -0.66 0.27 -3.63; N 1.88 -3.06 -1.33"}}}, "run_times": ["r²SCAN+rVV10 relaxation and vibrations of the free gas, in VASP (1 atoms): 45 s on 16 vCPUs (AMD EPYC).", "single points in r²SCAN+rVV10, then rev-vdW-DF2, then r²SCAN, then PBE0-D3(BJ), in VASP, 16 runs (1 to 113 atoms): 185 to 1,426 s each on 16 vCPUs (AMD EPYC, Intel Xeon).", "r²SCAN+rVV10 relaxation of the film alone, in VASP, 6 runs (112 atoms): 123 to 346 s each on 16 vCPUs (AMD EPYC, Intel Xeon).", "the search for sites and paths with the learned potential PET-MAD-S 1.6, 5 runs (113 atoms): 1,176 to 2,100 s each on 16 vCPUs (Intel Xeon).", "r²SCAN+rVV10 relaxation of the gas at a site, in VASP, 16 runs (113 atoms): 100 to 229 s each on 16 vCPUs (AMD EPYC, Intel Xeon).", "r²SCAN+rVV10 search for the saddle at a top, in VASP, 21 runs (113 atoms): 225 to 557 s each on 16 vCPUs (AMD EPYC, Intel Xeon).", "r²SCAN+rVV10 relaxations from both sides of the highest top, in VASP, 5 runs (113 atoms): 555 to 6,439 s each on 16 vCPUs (AMD EPYC, Intel Xeon).", "single points in r²SCAN+rVV10, in VASP, 10 runs (112 atoms): 160 to 288 s each on 16 vCPUs (AMD EPYC, Intel Xeon).", "r²SCAN+rVV10 vibrations of the gas in the held film, in VASP, 10 runs (113 atoms): 208 to 327 s each on 16 vCPUs (AMD EPYC, Intel Xeon)."]}